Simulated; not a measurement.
{"formula": "TiNiCuGa", "space_group": "F-43m", "property": "relaxed structure and formation energy", "method": {"name": "r²SCAN", "program": "dft", "known_error": "On alloys and other crystals with few anions or none in our tests, it missed measured formation enthalpies by 0.05 eV per atom and volumes by 1.5% on average. Its competing phases and elements may have used any of our builds. Put on one zero, their energies agreed within 0.13 meV per atom in nine of ten, but about one magnetic run in fifty ended in another state."}, "notes": ["A learned potential took the relaxation's first steps, and DFT finished it. No distortion of lower symmetry was looked for, except any that an order of spins or orbitals brings, so the crystal may be unstable against one.", "The hull is built from a list of measured and predicted phases of these elements, in the same method. Most of those were relaxed by a learned potential and then loosely by DFT, which in a few left the potential's cell as it was.", "In our tests the cohesive energies of 22 transition metals missed by 0.4 eV per atom on average, and a compound carries its elements' errors in proportion.", "The states at the Fermi level are averaged over about 0.1 eV.", "Our list of phases has no other structure of this formula, so none was compared."], "structure": {"cell": {"a": 5.891}, "sites": [["Ti", "4a", 0, 0, 0], ["Ni", "4c", 0.25, 0.25, 0.25], ["Cu", "4d", 0.75, 0.75, 0.75], ["Ga", "4b", 0.5, 0.5, 0.5]], "relaxed_in": "r²SCAN", "before_relaxation": {"source": "a calculated one from the Open Quantum Materials Database", "space_group": "F-43m", "cell": {"a": 5.94}, "sites": [["Ti", "4a", 0, 0, 0], ["Ni", "4c", 0.25, 0.25, 0.25], ["Cu", "4d", 0.75, 0.75, 0.75], ["Ga", "4b", 0.5, 0.5, 0.5]]}}, "values": {"formation_energy_eV_per_atom": -0.43, "energy_above_hull_meV_per_atom": 6, "cohesive_energy_eV_per_atom": 4.45, "band_gap_eV": 0.0, "states_at_fermi_level_per_eV_per_atom": 0.41, "unenhanced_sommerfeld_coefficient_mJ_per_K2_per_mol_of_atoms": 0.96, "density_g_per_cm3": 7.79, "volume_Å3_per_atom": 12.78, "magnetic_order": "none", "dimensions_of_bonding": 3, "is_polar": false, "nearest_neighbours_Å": {"Ni–Ga": 2.55, "Ti–Cu": 2.55, "Ti–Ni": 2.55}, "neighbours": {"Ti": "4 Ni at 2.55 Å, 4 Cu at 2.55 Å and 6 Ga at 2.95 Å", "Ni": "4 Ga at 2.55 Å, 4 Ti at 2.55 Å and 6 Cu at 2.95 Å", "Cu": "4 Ti at 2.55 Å, 4 Ga at 2.55 Å and 6 Ni at 2.95 Å", "Ga": "4 Ni at 2.55 Å, 4 Cu at 2.55 Å and 6 Ti at 2.95 Å"}, "lowest_mixture_of_other_formulas": [{"formula": "TiNiGa", "space_group": "P-62m", "share_of_atoms": 0.75, "formation_energy_eV_per_atom": -0.58, "structure_is_from": "the Materials Project"}, {"formula": "Cu", "share_of_atoms": 0.25}], "energy_above_that_mixture_meV_per_atom": 6}, "notes_on_the_results": {"notes": ["The formation energy is relative to ω-Ti (lower in r²SCAN than its usual form), ferromagnetic fcc Ni, fcc Cu and α-Ga.", "No lower state came from starting with parallel or opposed spins."]}, "run_times": {"relaxation_and_ground_state": ["The learned potential PET-OMat, first guess at the structure, which DFT may not use (4 atoms): 12 s on 4 vCPUs (AMD EPYC).", "r²SCAN single point, 8 runs: from 5 s (4 atoms, 9×9×9 k-mesh, light settings) to 14 s (8 atoms, 432 k-points, spin-polarised, light settings) on 4 vCPUs (AMD EPYC), summing to 66 s.", "r²SCAN relaxation, 2 runs (4 atoms, 4 steps): 9 s (9×9×9 k-mesh) and 17 s (16×16×16 k-mesh) on 4 vCPUs (AMD EPYC).", "r²SCAN single point with band energies (4 atoms, 1,024 k-points, bands at 145 k-points): 9 s on 4 vCPUs (AMD EPYC).", "Together these used 7.5 vCPU-minutes."]}}